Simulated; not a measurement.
{"series": "Sr through sheets with one chalcogen vacancy in the upper face", "what_changes": "the sheet", "about": "These values are gathered from the members' own records, and the series may have further members that aren't given here. A pair of members is compared in the methods that have both. The methods disagree on it if two put it in opposite orders, each by more than any stated margin, and it's otherwise too close to tell if one is within that margin. Signs are counted likewise. A percentage is null where the mean size is within the margin. Agreement between methods doesn't show that they're right.", "quantities": [{"quantity": "the barrier for one neutral atom to pass through, from where it lands on the upper face (0 where it falls into the opening; a low one can hide a deep trap, as it leaves out the energy to get away), in eV", "methods_and_checks": ["Plane-wave PAW DFT in our DFT code, on a neutral, free-standing sheet. r²SCAN+rVV10 (in TaS₂ and NbS₂, rev-vdW-DF2) relaxed the minima and paths, which the learned potential PET-MAD-S 1.6 proposed, and the other functionals are single points at its structures. The barriers are unchecked, as we found no measured one for a metal's passage through a known opening. Against related measurements, mostly on supported sheets or bulk crystals, r²SCAN+rVV10 missed two of our marks. Taking a top under the free atom's energy plus 0.3 eV as passable, it gave 4 of 5 reported outcomes (3 of them inferred with DFT's help), but not the only one that was blocked, Au at bilayer silica. For K on graphene it gave a binding 46% (0.46 eV) stronger, and a height just over 7% lower, than those on graphite, against marks of 25% and 7%. It met our marks on 6 bond lengths in graphene's holes (1.2% off on average; 4 are EXAFS fits of N-doped carbon powders) and on adatoms' sites and magnetism (5 of 6 right, but not Co's site). The search can miss a lower path or minimum. A second one, with other random starts and twice the effort, moved 5 of 58 random cases' barriers by over 0.1 eV: one down by 0.4 eV (53%), and four up by 8 to 14%. Another learned potential led DFT to a barrier over 0.1 eV lower in 2 of 27 (by 4 to 5%), and to such a deeper minimum in 1 of 28 (by 7% of its binding). Cells about twice as large moved 10 barriers by 0.05 eV on average (1.5% of their mean, but 45% of the smallest), and their binding energies by up to 7%, though the cases that depend most on the k-mesh weren't among them. In 4 cases VASP, on the same structures, differed by up to 0.02 eV in the barrier (at most 8%) and up to 0.13 eV in the binding energy (29% of that one)."], "members": [{"member": "monolayer 1H-MoSe₂", "note": "In r²SCAN+rVV10 the cell's moment is 2 μB at the upper landing and 0 at the top, so the barrier assumes that the spin changes freely on the way.", "r²SCAN+rVV10": 6.74, "HSE06+rVV10": 6.3, "rev-vdW-DF2": 6.5, "RPBE": 6.7}, {"member": "monolayer 1H-MoS₂", "note": "In r²SCAN+rVV10 the cell's moment is 2 μB at the upper landing and 0 at the top, so the barrier assumes that the spin changes freely on the way. One end of the highest band was in another electronic state than its minimum, and 0.11 eV from it.", "r²SCAN+rVV10": 9.23, "HSE06+rVV10": 8.75, "rev-vdW-DF2": 8.75, "RPBE": 9.12}, {"member": "monolayer 1H-MoTe₂", "note": "On the way from below the atom meets a trap, out of which it has to climb about 4.6 eV in r²SCAN+rVV10, more than the barrier from that side. In r²SCAN+rVV10 the cell's moment is 2 μB at the upper landing and 0 at the top, so the barrier assumes that the spin changes freely on the way.", "r²SCAN+rVV10": 4.66, "HSE06+rVV10": 4.47, "rev-vdW-DF2": 4.64, "RPBE": 4.52}, {"member": "monolayer 1H-NbS₂", "rev-vdW-DF2": 4.97, "r²SCAN+rVV10": 5.32, "RPBE": 4.83}, {"member": "monolayer 1H-TaS₂", "rev-vdW-DF2": 5.47, "r²SCAN+rVV10": 5.87, "RPBE": 5.47}, {"member": "monolayer 1H-WS₂", "note": "In r²SCAN+rVV10 the cell's moment is 2 μB at the upper landing and 0 at the top, so the barrier assumes that the spin changes freely on the way.", "r²SCAN+rVV10": 10.35, "HSE06+rVV10": 10.15, "rev-vdW-DF2": 9.92, "RPBE": 10.4}, {"member": "monolayer 1T-HfSe₂", "note": "In r²SCAN+rVV10 the cell's moment is 2 μB at the upper landing and 0 at the top, so the barrier assumes that the spin changes freely on the way. The finer k-mesh moved r²SCAN+rVV10's barrier from 2.92 to 3.33 eV, so it probably depends on the cell's size too. On that mesh the guest leaves a band partly filled, which at this coverage costs an energy that a lone atom wouldn't pay.", "r²SCAN+rVV10": 3.33, "HSE06+rVV10": 3.3, "rev-vdW-DF2": 2.95, "RPBE": 3.16}, {"member": "monolayer 1T-HfS₂", "note": "In r²SCAN+rVV10 the cell's moment is 2 μB at the upper landing and 0 at the top, so the barrier assumes that the spin changes freely on the way. The highest band stopped early, with forces of up to 0.06 eV/Å, though its top had settled.", "r²SCAN+rVV10": 3.51, "HSE06+rVV10": 3.63, "rev-vdW-DF2": 3.11, "RPBE": 3.26}, {"member": "monolayer 1T-PtSe₂", "r²SCAN+rVV10": 2.74, "HSE06+rVV10": 2.97, "rev-vdW-DF2": 2.35, "RPBE": 2.26}, {"member": "monolayer 1T-PtS₂", "note": "In r²SCAN+rVV10 the cell's moment is 2 μB at the upper landing and 0 at the top, so the barrier assumes that the spin changes freely on the way.", "r²SCAN+rVV10": 3.09, "HSE06+rVV10": 2.92, "rev-vdW-DF2": 2.86, "RPBE": 2.94}, {"member": "monolayer 1T-SnS₂", "note": "A trap lies on the path, out of which the atom has to climb about 1.8 eV in r²SCAN+rVV10, more than the barrier from above. The highest hop stays outside the sheet, on one face, so the crossing itself is easier than the barrier.", "r²SCAN+rVV10": 1.13, "HSE06+rVV10": 1.16, "rev-vdW-DF2": 0.86, "RPBE": 0.78}, {"member": "monolayer 1T-TiS₂", "r²SCAN+rVV10": 3.19, "HSE06+rVV10": 2.86, "rev-vdW-DF2": 2.9, "RPBE": 3.0}, {"member": "monolayer 1T-ZrS₂", "note": "In r²SCAN+rVV10 the cell's moment is 2 μB at the upper landing and 0 at the top, so the barrier assumes that the spin changes freely on the way.", "r²SCAN+rVV10": 3.64, "HSE06+rVV10": 3.44, "rev-vdW-DF2": 3.21, "RPBE": 3.27}, {"member": "monolayer GaS", "r²SCAN+rVV10": 2.35, "HSE06+rVV10": 2.25, "rev-vdW-DF2": 1.81, "RPBE": 2.04}, {"member": "monolayer GaSe", "note": "On the way from below the atom meets a trap, out of which it has to climb about 1.4 eV in r²SCAN+rVV10, more than the barrier from that side.", "r²SCAN+rVV10": 1.65, "HSE06+rVV10": 1.53, "rev-vdW-DF2": 1.1, "RPBE": 1.25}, {"member": "monolayer InSe", "note": "A trap lies on the path, out of which the atom has to climb about 1.6 eV in r²SCAN+rVV10, more than the barrier from above. In r²SCAN+rVV10 the opening holds the atom 1.9 eV more tightly than the perfect sheet does, so getting away costs more than passing.", "r²SCAN+rVV10": 1.13, "HSE06+rVV10": 1.02, "rev-vdW-DF2": 0.74, "RPBE": 1.01}], "agreement": {"margin": 0.1, "all methods": {"on_each_member's_sign": {"agree": 16, "disagree": 0}, "on_each_pair's_order": {"agree": 112, "disagree": 3, "too_close_to_tell": 5}}, "rev-vdW-DF2 against r²SCAN+rVV10": {"on_each_member's_sign": {"agree": 16, "disagree": 0}, "on_each_pair's_order": {"agree": 115, "disagree": 0, "too_close_to_tell": 5}, "mean_difference": -0.362, "mean_absolute_difference_as_percent_of_the_mean_size": 8.5, "mean_absolute_difference_in_changes_between_members_as_percent_of_their_mean_size": 4.8}, "RPBE against r²SCAN+rVV10": {"on_each_member's_sign": {"agree": 16, "disagree": 0}, "on_each_pair's_order": {"agree": 116, "disagree": 0, "too_close_to_tell": 4}, "mean_difference": -0.245, "mean_absolute_difference_as_percent_of_the_mean_size": 5.9, "mean_absolute_difference_in_changes_between_members_as_percent_of_their_mean_size": 6.3}, "HSE06+rVV10 against r²SCAN+rVV10": {"on_each_member's_sign": {"agree": 14, "disagree": 0}, "on_each_pair's_order": {"agree": 86, "too_close_to_tell": 3}, "mean_difference": -0.142, "mean_absolute_difference_as_percent_of_the_mean_size": 4.8, "mean_absolute_difference_in_changes_between_members_as_percent_of_their_mean_size": 7.4}}}, {"quantity": "the atom's binding energy in the deepest minimum that was found at the opening with the sheet's atoms in their places, from the free atom (positive where it binds), in eV", "methods_and_checks": ["Plane-wave PAW DFT in our DFT code, on a neutral, free-standing sheet. r²SCAN+rVV10 (in TaS₂ and NbS₂, rev-vdW-DF2) relaxed the minima and paths, which the learned potential PET-MAD-S 1.6 proposed, and the other functionals are single points at its structures. The barriers are unchecked, as we found no measured one for a metal's passage through a known opening. Against related measurements, mostly on supported sheets or bulk crystals, r²SCAN+rVV10 missed two of our marks. Taking a top under the free atom's energy plus 0.3 eV as passable, it gave 4 of 5 reported outcomes (3 of them inferred with DFT's help), but not the only one that was blocked, Au at bilayer silica. For K on graphene it gave a binding 46% (0.46 eV) stronger, and a height just over 7% lower, than those on graphite, against marks of 25% and 7%. It met our marks on 6 bond lengths in graphene's holes (1.2% off on average; 4 are EXAFS fits of N-doped carbon powders) and on adatoms' sites and magnetism (5 of 6 right, but not Co's site). The search can miss a lower path or minimum. A second one, with other random starts and twice the effort, moved 5 of 58 random cases' barriers by over 0.1 eV: one down by 0.4 eV (53%), and four up by 8 to 14%. Another learned potential led DFT to a barrier over 0.1 eV lower in 2 of 27 (by 4 to 5%), and to such a deeper minimum in 1 of 28 (by 7% of its binding). Cells about twice as large moved 10 barriers by 0.05 eV on average (1.5% of their mean, but 45% of the smallest), and their binding energies by up to 7%, though the cases that depend most on the k-mesh weren't among them. In 4 cases VASP, on the same structures, differed by up to 0.02 eV in the barrier (at most 8%) and up to 0.13 eV in the binding energy (29% of that one)."], "members": [{"member": "monolayer 1H-MoSe₂", "r²SCAN+rVV10": 4.17, "HSE06+rVV10": 4.26, "rev-vdW-DF2": 3.38, "RPBE": 2.81}, {"member": "monolayer 1H-MoS₂", "note": "One end of the highest band was in another electronic state than its minimum, and 0.11 eV from it.", "r²SCAN+rVV10": 4.43, "HSE06+rVV10": 4.48, "rev-vdW-DF2": 3.69, "RPBE": 3.12}, {"member": "monolayer 1H-MoTe₂", "r²SCAN+rVV10": 4.1, "HSE06+rVV10": 4.29, "rev-vdW-DF2": 3.32, "RPBE": 2.77}, {"member": "monolayer 1H-NbS₂", "note": "In rev-vdW-DF2 a minimum away from the opening lies 0.2 eV deeper.", "rev-vdW-DF2": 4.45, "r²SCAN+rVV10": 5.03, "RPBE": 3.79}, {"member": "monolayer 1H-TaS₂", "note": "In rev-vdW-DF2 a minimum away from the opening lies 0.29 eV deeper.", "rev-vdW-DF2": 4.15, "r²SCAN+rVV10": 4.76, "RPBE": 3.5}, {"member": "monolayer 1H-WS₂", "r²SCAN+rVV10": 3.79, "HSE06+rVV10": 3.73, "rev-vdW-DF2": 3.12, "RPBE": 2.52}, {"member": "monolayer 1T-HfSe₂", "note": "The finer k-mesh moved r²SCAN+rVV10's barrier from 2.92 to 3.33 eV, so it probably depends on the cell's size too. On that mesh the guest leaves a band partly filled, which at this coverage costs an energy that a lone atom wouldn't pay.", "r²SCAN+rVV10": 3.39, "HSE06+rVV10": 3.24, "rev-vdW-DF2": 2.92, "RPBE": 2.53}, {"member": "monolayer 1T-HfS₂", "note": "The highest band stopped early, with forces of up to 0.06 eV/Å, though its top had settled.", "r²SCAN+rVV10": 3.57, "HSE06+rVV10": 3.41, "rev-vdW-DF2": 3.12, "RPBE": 2.73}, {"member": "monolayer 1T-PtSe₂", "r²SCAN+rVV10": 4.56, "HSE06+rVV10": 4.44, "rev-vdW-DF2": 3.82, "RPBE": 3.18}, {"member": "monolayer 1T-PtS₂", "r²SCAN+rVV10": 4.64, "HSE06+rVV10": 4.53, "rev-vdW-DF2": 3.89, "RPBE": 3.27}, {"member": "monolayer 1T-SnS₂", "note": "In r²SCAN+rVV10 a minimum with an atom of the sheet out of its place lies 0.46 eV deeper.", "r²SCAN+rVV10": 4.78, "HSE06+rVV10": 4.56, "rev-vdW-DF2": 4.42, "RPBE": 3.84}, {"member": "monolayer 1T-TiS₂", "r²SCAN+rVV10": 4.75, "HSE06+rVV10": 4.4, "rev-vdW-DF2": 4.2, "RPBE": 3.77}, {"member": "monolayer 1T-ZrS₂", "r²SCAN+rVV10": 3.82, "HSE06+rVV10": 3.48, "rev-vdW-DF2": 3.45, "RPBE": 3.03}, {"member": "monolayer GaS", "r²SCAN+rVV10": 3.09, "HSE06+rVV10": 2.83, "rev-vdW-DF2": 2.51, "RPBE": 2.04}, {"member": "monolayer GaSe", "r²SCAN+rVV10": 3.2, "HSE06+rVV10": 2.95, "rev-vdW-DF2": 2.55, "RPBE": 2.09}, {"member": "monolayer InSe", "note": "In r²SCAN+rVV10 a minimum with an atom of the sheet out of its place lies 0.2 eV deeper.", "r²SCAN+rVV10": 3.33, "HSE06+rVV10": 3.08, "rev-vdW-DF2": 2.91, "RPBE": 2.37}], "agreement": {"margin": 0.1, "all methods": {"on_each_member's_sign": {"agree": 16, "disagree": 0}, "on_each_pair's_order": {"agree": 95, "disagree": 5, "too_close_to_tell": 20}}, "rev-vdW-DF2 against r²SCAN+rVV10": {"on_each_member's_sign": {"agree": 16, "disagree": 0}, "on_each_pair's_order": {"agree": 108, "disagree": 1, "too_close_to_tell": 11}, "mean_difference": -0.594, "mean_absolute_difference_as_percent_of_the_mean_size": 14.5, "mean_absolute_difference_in_changes_between_members_as_percent_of_their_mean_size": 22.8}, "RPBE against r²SCAN+rVV10": {"on_each_member's_sign": {"agree": 16, "disagree": 0}, "on_each_pair's_order": {"agree": 102, "disagree": 3, "too_close_to_tell": 15}, "mean_difference": -1.13, "mean_absolute_difference_as_percent_of_the_mean_size": 27.6, "mean_absolute_difference_in_changes_between_members_as_percent_of_their_mean_size": 32.4}, "HSE06+rVV10 against r²SCAN+rVV10": {"on_each_member's_sign": {"agree": 14, "disagree": 0}, "on_each_pair's_order": {"agree": 78, "disagree": 1, "too_close_to_tell": 12}, "mean_difference": -0.139, "mean_absolute_difference_as_percent_of_the_mean_size": 4.7, "mean_absolute_difference_in_changes_between_members_as_percent_of_their_mean_size": 26.1}}}]}